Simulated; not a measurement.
{"formula": "Ti2TeSe6", "space_group": "C2/m", "property": "surface energy and work function", "of": {"face": "(4 0 -1)", "terminations": ["Se, with Ti at 0.99 Å beneath it as cut", "Se, with Te at 0.91 Å beneath it as cut"]}, "method": {"name": "r²SCAN+rVV10 on a slab", "program": "dft", "known_error": "In our r²SCAN tests, work functions were 0.2 eV too low on average and up to 0.7 (37 faces of 16 crystals), and five elements' mean surface energies within 21% of measurement; compounds' are untested."}, "notes": ["The surface stress is rough: in our test on one face of a metal, it went from 0.8 to 1.9 N/m with the mesh and the thickness.", "Layers, chains or molecules can stay where the learned potential left them, with forces under the limit, so the outer atoms' moves are unsure.", "The cut isn't flat, but goes round some atoms.", "The cut breaks 1.8 Te–Se (2.75 Å) and 1.8 Ti–Se (2.60 Å) bonds per nm², for the two new faces together.", "The slab's two sides differ, so its energy and stress are their means, and any pair of numbers is in the order of the terminations.", "The slab is bare and stoichiometric. A learned potential (PET-OMat) chose its cut and starting positions, from which r²SCAN+rVV10 relaxed it, with its middle held. A reconstruction may have been missed, and no other thickness was tried.", "The values leave out spin–orbit coupling."], "caution": "Some of these results are doubtful; see the notes after them.", "values": {"mean_surface_energy_J_per_m2": 0.3, "work_function_eV": null, "mean_tensile_surface_stress_averaged_over_directions_N_per_m": 0.1, "outer_atoms_move_out_from_slab_middle_A": [{"Se": -0.12}, {"Se": -0.02}]}, "structure": {"cell": {"a": 16.491, "b": 3.671, "c": 7.564, "beta": 104.19}, "sites": [["Ti", "4i", 0.3268, 0, 0.6551], ["Te", "2a", 0, 0, 0], ["Se", "4i", 0.1716, 0, 0.1033], ["Se", "4i", 0.1694, 0, 0.5819], ["Se", "4i", 0.4891, 0, 0.7245]], "relaxed_in": "r²SCAN+rVV10", "starting_structure": "a calculated one from the Alexandria database", "slab": {"atoms": 27, "thickness_A": 11.8, "surface_cell": {"a": 3.67, "b": 15.46, "gamma": 83.2}}}, "ground_state": {"method": "r²SCAN+rVV10", "program": "dft", "energy_above_hull_meV_per_atom": 30, "magnetic_order": "none"}, "notes_on_the_results": {"notes": ["The crystal has next to no gap, but the slab has one of 0.23 eV, and its Fermi level is taken at the middle of that. So its levels are unreliable, and aren't given as values.", "The remaining notes are on the crystal's structure and ground state.", "In r²SCAN+rVV10, a gap as narrow as this crystal's is often half the real one, or less."]}, "run_times": {"this_property": ["The learned potential PET-OMat, first guess at the structure, which DFT may not use (9 atoms): 14 s on 4 vCPUs (AMD EPYC).", "The learned potential PET-OMat, screening and relaxations of candidate slabs, 3 runs (at most 112 atoms): from 85 s (1 face) to 2.9 min (16 faces) on 16 vCPUs (Intel Xeon), summing to 6.0 min.", "r²SCAN+rVV10 relaxation in a fixed cell, 3 runs (27 atoms, cell with vacuum): from 42 s (40 k-points, 5 steps) to 97 s (30 k-points, 9 steps) on 16 vCPUs (AMD EPYC), summing to 3.4 min.", "r²SCAN+rVV10 single point, 6 runs: from 24 s (9 atoms, 1,020 k-points) to 68 s (27 atoms, 60 k-points, cell with vacuum) on 16 vCPUs (AMD EPYC), summing to 4.4 min.", "r²SCAN+rVV10 single point with band energies, 3 runs (27 atoms, cell with vacuum): from 79 s (60 k-points, bands at 24 k-points) to 4.1 min (90 k-points, bands at 24 k-points) on 16 vCPUs, summing to 6.9 min.", "Together these used 5.5 vCPU-hours.", "These runs were for 3 cuts of its faces together."]}}